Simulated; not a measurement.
{"formula": "Ag2BeSnSe4", "space_group": "I-4", "property": "surface energy and band edges", "of": {"face": "(1 0 1)", "terminations": ["Se, with Be at 0.54 Å beneath it as cut", "Ag, with Se at 0.47 Å beneath it as cut"]}, "method": {"name": "r²SCAN+rVV10 on a slab", "program": "dft"}, "notes": ["The cut breaks 8.1 Ag–Se (2.63 to 2.65 Å) and 2.7 Be–Se (2.23 Å) bonds per nm², for the two new faces together.", "The slab's two sides differ, so its energy and stress are their means, and any pair of numbers is in the order of the terminations.", "The slab is bare and stoichiometric. A learned potential (PET-OMat) chose its cut.", "The values leave out spin–orbit coupling.", "The remaining notes are on the crystal's structure and ground state.", "r²SCAN+rVV10 puts Cu's and Ag's filled d levels too high, so such a compound's gap is typically 0.6 to 1.1 eV too narrow, and can close."], "caution": "Some of these results are doubtful; see the notes after them.", "structure": {"cell": {"a": 5.965, "c": 10.844}, "sites": [["Ag", "2a", 0, 0, 0], ["Ag", "2c", 0, 0.5, 0.25], ["Be", "2b", 0, 0, 0.5], ["Sn", "2d", 0, 0.5, 0.75], ["Se", "8g", 0.2159, 0.227, 0.6127]], "relaxed_in": "r²SCAN+rVV10", "starting_structure": "a calculated one from the Alexandria database", "slab": {"atoms": 32, "thickness_A": 20.9, "surface_cell": {"a": 5.96, "b": 6.87, "gamma": 115.7}}}, "values": {"mean_surface_energy_J_per_m2": null, "ionisation_energy_eV": null, "electron_affinity_eV": null}, "ground_state": {"method": "r²SCAN+rVV10", "program": "dft", "energy_above_hull_meV_per_atom": 15, "magnetic_order": "none"}, "notes_on_the_results": {"notes": ["As cut, the slab seems to have an electric field inside, from a polar cut or from charge that passes between its sides, and it wasn't relaxed. Another termination of this face needn't have one. Such a field tilts a slab's levels, and makes its energy depend on its thickness. So its figures are unreliable, and none is given as a value."], "on_the_method": {"known_error": "None applies, since it gives no value."}}, "run_times": {"this_property": ["The learned potential PET-OMat, first guess at the structure, which DFT may not use (8 atoms): 9 s on 4 vCPUs (AMD EPYC).", "The learned potential PET-OMat, screening and relaxations of candidate slabs, 5 runs (at most 128 atoms): from 67 s (1 face) to 9.0 min (14 faces) on 16 vCPUs, summing to 14 min.", "r²SCAN+rVV10 single point, 45 runs: from 13 s (16 atoms, 85 k-points) to 32 min (144 atoms, 20 k-points, cell with vacuum) on 16 vCPUs, summing to 2.9 h.", "r²SCAN+rVV10 single point, 4 runs (8 atoms): from 38 s (200 k-points) to 51 s (175 k-points) on 4 vCPUs (Intel Xeon), summing to 2.9 min.", "r²SCAN+rVV10 relaxation in a fixed cell, 7 runs (cell with vacuum): from 58 s (24 atoms, 36 k-points, 4 steps) to 4.6 min (72 atoms, 8 k-points, 8 steps) on 16 vCPUs (Intel Xeon), summing to 18 min.", "HSE06 single point with band energies (8 atoms, 75 k-points, bands at 2 k-points): 45 s on 16 vCPUs (Intel Xeon).", "r²SCAN+rVV10 single point with band energies, 2 runs (8 atoms, bands at 1 k-point): 13 s (75 k-points) and 14 s (5×5×5 k-mesh) on 4 vCPUs (Intel Xeon).", "r²SCAN+rVV10 single point with band energies, 2 runs (bands at 22 k-points, cell with vacuum): 2.6 min (48 atoms, 15 k-points) and 6.0 min (72 atoms, 10 k-points) on 16 vCPUs (Intel Xeon).", "HSE06 single point, 3 runs (cell with vacuum): from 1.8 min (24 atoms, 9 k-points) to 3.1 min (48 atoms, 3 k-points) on 16 vCPUs (Intel Xeon), summing to 7.7 min.", "Together these used 59 vCPU-hours.", "These runs were for 10 cuts of its faces together."]}}